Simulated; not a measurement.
{"formula": "MnSc2S4", "space_group": "C2/m", "property": "lattice thermal conductivity", "of": {"temperature_K": 600}, "method": {"name": "the phonons' Boltzmann equation with three-phonon, four-phonon and isotope scattering but none by spins, and wave-like tunnelling between branches, on forces from r²SCAN", "program": "The DFT code, phono3py 4.13 and FourPhonon 1.3, with our own scripts for the force constants", "known_error": "In our test of r²SCAN near 300 K on 7 crystals with such strongly damped phonons, it was typically a factor of 1.4 from the measured value, and mostly too low. None of those was a metal or a magnet, or held hydrogen."}, "notes": ["The crystal is taken as perfectly ordered, and any mixing of its elements on one kind of site, as in a solid solution, would usually lower the conductivity, and greatly if their masses differ widely.", "The conductivity is a mean over directions, for the perfect lattice as it is at 0 K, whether or not that survives to this temperature.", "The force constants were fitted to the forces in 100 randomly displaced supercells, with Born charges found by perturbation theory with PBEsol+U, on the crystal as relaxed in that, with a U of 3.9 eV on Mn.", "The forces are those of the antiferromagnetic state that was calculated, at 0 K. Heat that the spins carry is left out, and so is their scattering of phonons. That scattering would lower the lattice's part, above all where the spins are disordered. In our test at 300 K, MnF₂, MnO and MnTe, and NiO and Fe₂O₃ with a U, came out at 0.7 to 1.4 times their measured conductivities, but Cr₂O₃ at 3.4 times.", "The strongest bonds set the cubic forces' share, which says little of a loosely held atom.", "The carriers' medians are weighted by the heat that each mode carries, and that of the free path needn't be the product of the other two. These medians follow whichever modes still carry the heat, so more scattering can raise them.", "Branches are counted from the lowest at each wavevector.", "The phonons' mesh has 1,530 wavevectors, and a listed mode's share of the heat is that of all its equivalent wavevectors together. The modes nearest Γ also stand for the longer waves that the mesh misses, so their shares, and those of the lowest frequencies, depend on the mesh. The four-phonon rates are sampled at random, so the lifetime and share of a mode that is scattered mostly that way can be far off.", "Tunnelling between branches is in the conductivity, and is left out of the shares of the heat and of the medians.", "An element's sites are numbered in the order in which the structure lists them.", "The heat capacity and the diffusivity too are the vibrations' alone.", "Wavevectors q are in the reciprocal axes of the conventional cell.", "The remaining notes are on the crystal's structure and ground state.", "A non-collinear magnetic order, of which none was calculated, may be lower.", "r²SCAN can choose the wrong magnetic order, or give one to a crystal that really has none."], "caution": "Some of these results are doubtful; see the notes after them.", "values": {"conductivity_W_per_m_K": 1.8, "conductivity_by_axis_W_per_m_K": {"a": 1.3, "b": 2.3, "c": 1.8}, "principal_conductivities_W_per_m_K": [1.3, 1.8, 2.3], "isotopically_pure_conductivity_W_per_m_K": 1.8, "conductivity_in_100_nm_grains_W_per_m_K": 1.5, "conductivity_by_axis_within_one_100_nm_grain_W_per_m_K": {"a": 1.1, "b": 2.1, "c": 1.5}, "frequency_below_which_heat_is_carried_in_100_nm_grains_cm-1": {"50%": 77, "90%": 260}, "percent_of_heat_by_the_lowest_three_branches_in_100_nm_grains": 61, "lattice_thermal_diffusivity_mm2_per_s": 0.91, "isochoric_heat_capacity_MJ_per_m3_K": 1.99, "heat_carriers": {"median_free_path_nm": 7.4, "median_speed_km_per_s": 3.1, "median_lifetime_ps": 2.2, "percent_of_heat_capacity_that_carries_half_the_heat": 1.1}, "frequency_below_which_heat_is_carried_cm-1": {"50%": 67, "90%": 232}, "percent_of_heat_by_frequency_cm-1": {"0 to 50": 38, "50 to 100": 28, "100 to 150": 12, "150 to 200": 9, "200 to 250": 5, "250 to 300": 4, "over 300": 5}, "percent_of_heat_by_branch": {"1": 16, "2": 28, "3": 22, "4": 6, "5": 4, "6": 3, "7 to 21": 21}, "modes_that_carry_the_most_heat": [{"branch": 3, "at": "q = (1/5, 0, 0)", "equivalent_wavevectors": 2, "frequency_cm-1": 33, "speed_km_per_s": 5.9, "lifetime_ps": 21, "percent_of_heat": 3.3}, {"branch": 2, "at": "q = (1/5, 1/17, 0)", "equivalent_wavevectors": 4, "frequency_cm-1": 29, "speed_km_per_s": 3.7, "lifetime_ps": 21, "percent_of_heat": 2.2}, {"branch": 3, "at": "q = (0, 0, 1/9)", "equivalent_wavevectors": 2, "frequency_cm-1": 40, "speed_km_per_s": 6.0, "lifetime_ps": 12, "percent_of_heat": 2.2}, {"branch": 3, "at": "q = (1/5, 0, −1/9)", "equivalent_wavevectors": 2, "frequency_cm-1": 39, "speed_km_per_s": 6.1, "lifetime_ps": 12, "percent_of_heat": 2.2}, {"branch": 3, "at": "q = (0, 1/17, 0)", "equivalent_wavevectors": 2, "frequency_cm-1": 35, "speed_km_per_s": 6.4, "lifetime_ps": 11, "percent_of_heat": 2.1}, {"branch": 2, "at": "q = (0, 1/17, 0)", "equivalent_wavevectors": 2, "frequency_cm-1": 20, "speed_km_per_s": 3.7, "lifetime_ps": 31, "percent_of_heat": 1.9}, {"branch": 2, "at": "q = (1/5, 1/17, −1/9)", "equivalent_wavevectors": 4, "frequency_cm-1": 31, "speed_km_per_s": 3.6, "lifetime_ps": 17, "percent_of_heat": 1.8}, {"branch": 3, "at": "q = (1/5, 1/17, −1/9)", "equivalent_wavevectors": 4, "frequency_cm-1": 49, "speed_km_per_s": 5.8, "lifetime_ps": 5.5, "percent_of_heat": 1.5}], "heat_capacity_weighted_anharmonic_linewidth_percent_of_frequency": 5.7, "cubic_forces_at_classical_thermal_displacements_percent_of_harmonic": 26, "four_phonon_percent_of_heat_carrying_phonons_scattering": 15, "tunnelling_percent_of_conductivity": 18}, "structure": {"cell": {"a": 13.565, "b": 3.679, "c": 6.418, "beta": 117.73}, "sites": [["Mn", "2a", 0, 0, 0], ["Sc", "4i", 0.2681, 0, 0.2779], ["S", "4i", 0.1241, 0, 0.4402], ["S", "4i", 0.3662, 0, 0.0175]], "relaxed_in": "r²SCAN", "starting_structure": "a calculated one from the Alexandria database"}, "ground_state": {"method": "r²SCAN", "program": "dft", "energy_above_hull_meV_per_atom": 35, "magnetic_order": "antiferromagnetic"}, "notes_on_the_results": {"notes": ["The direction of the lowest principal value lies 8° from a.", "The conductivity would be 16% higher without four-phonon scattering, and unchanged in the relaxation-time approximation.", "Our own correction for the longest sound waves, which phono3py's mesh samples poorly, gives 10% of the conductivity.", "The grains' walls are taken to scatter every phonon. The conductivity in grains includes 0.33 W/(m K) of tunnelling, which was calculated again with the walls' scattering added to the modes' widths. The values by axis within one grain include tunnelling.", "Tunnelling isn't calculated again for the mean values without four-phonon scattering and with one isotope of each element, but is held at 0.33 W/(m K).", "By the fitted force constants, the lowest optical mode at Γ is 85 cm⁻¹, moving the atoms mostly along b, with 76% of its kinetic energy on Mn and 16% on Sc; and the lowest mode of the waves that double the cell, at the zone-boundary point q = (1, 0, 0), is 58 cm⁻¹, moving the atoms mostly along b, with 50% of its kinetic energy on Sc and 50% on S (30% on S1 and 19% on S2). A mode can be low because its atoms are heavy, so these shares needn't show which atom is held most loosely.", "At 600 K its phonons are strongly damped. Heat then also shifts their frequencies, which is left out, and can change the value by a third or more.", "A separate calculation of its harmonic spectrum, by frozen waves, found no imaginary mode at its own wavevectors.", "The remaining notes are on the crystal's structure and ground state.", "The crystal lies 35 meV per atom above another structure of this formula, a measured one (COD 1532031) in space group Fd-3m.", "Without a U, the gap in r²SCAN of a compound with moments on an open d shell can be several times too narrow."]}, "run_times": {"this_property": ["Drawing of randomly displaced supercells: 1 s on 4 vCPUs (Intel Xeon).", "r²SCAN single point, 104 runs (spin-polarised): from 12 s (42 atoms, 10 k-points) to 2.0 min (70 atoms, 2×2×2 k-mesh) on 16 vCPUs, summing to 53 min.", "PBEsol+U single point (14 atoms, 36 k-points, spin-polarised): 16 s on 4 vCPUs (Intel Xeon).", "PBEsol+U single point (14 atoms, 150 k-points, spin-polarised): 7 s on 16 vCPUs (Intel Xeon).", "PBEsol+U relaxation (14 atoms, 36 k-points, spin-polarised, 6 steps): 10 s on 16 vCPUs (AMD EPYC).", "PBEsol+U single point with band energies, 2 runs (14 atoms, 150 k-points, spin-polarised): 14 s (bands at 10 k-points) and 16 s (bands at 65 k-points) on 16 vCPUs (AMD EPYC).", "PBEsol+U DFPT permittivity and Born charges with their ground state (14 atoms, 84 k-points, further k-points of its own for the field's response, spin-polarised): 40 s on 16 vCPUs (AMD EPYC).", "phono3py and FourPhonon, phonon Boltzmann transport with three-phonon scattering and randomly sampled four-phonon processes, after a fit of force constants to given forces (7 atoms, 1,530 three-phonon q-points): 6.1 min on 16 vCPUs (Intel Xeon).", "Together these used 16 vCPU-hours."]}}